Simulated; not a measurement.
{"formula": "Mo6Fe3RhN2", "space_group": "P2_1", "property": "electric field gradients and quadrupole couplings", "method": {"name": "r²SCAN", "program": "dft", "known_error": "In our tests on 74 crystals, none a known magnet or with a U, 83 quadrupole couplings lay typically 10% from the measured ones, but small ones can be far off, and in four salts with nearly degenerate d orbitals Fe's Mössbauer splittings were mostly 1.6 to 3 times too large."}, "notes": ["The gradients are for atoms at rest. Vzz is the tensor's principal value of largest size. A coupling is the size of eQVzz/h, for the isotope's tabulated quadrupole moment Q (Stone, IAEA, INDC(NDS)-0833, 2021). A site's number counts its element's sites in the structure's order.", "The gradients are those of the magnetic state, whose order, uneven filling of the orbitals or slight distortion can give a site a gradient or an asymmetry that the structure's symmetry forbids. Where it makes a site's atoms differ, the largest is given. An NQR line leaves out the hyperfine field of that order, which would split it.", "The remaining notes are on the crystal's structure and ground state.", "r²SCAN can give a metal moments that are too large, or that the real one lacks, and can choose the wrong order."], "caution": "Some of these results are doubtful; see the notes after them.", "values": {"sites": {"Mo1": {"Vzz_1e21_V_per_m2": 7.85, "asymmetry": 0.17, "isotope": "95Mo", "quadrupole_coupling_size_MHz": 4.18, "highest_NQR_line_MHz": 1.25}, "Mo2": {"Vzz_1e21_V_per_m2": 7.68, "asymmetry": 0.3, "isotope": "95Mo", "quadrupole_coupling_size_MHz": 4.08, "highest_NQR_line_MHz": 1.2}, "Mo3": {"Vzz_1e21_V_per_m2": 8.51, "asymmetry": 0.23, "isotope": "95Mo", "quadrupole_coupling_size_MHz": 4.53, "highest_NQR_line_MHz": 1.35}, "Mo4": {"Vzz_1e21_V_per_m2": 7.08, "asymmetry": 0.1, "isotope": "95Mo", "quadrupole_coupling_size_MHz": 3.77, "highest_NQR_line_MHz": 1.13}, "Mo5": {"Vzz_1e21_V_per_m2": 7.23, "asymmetry": 0.17, "isotope": "95Mo", "quadrupole_coupling_size_MHz": 3.85, "highest_NQR_line_MHz": 1.15}, "Mo6": {"Vzz_1e21_V_per_m2": 7.17, "asymmetry": 0.49, "isotope": "95Mo", "quadrupole_coupling_size_MHz": 3.81, "highest_NQR_line_MHz": 1.1}, "Fe1": {"Vzz_1e21_V_per_m2": -1.36, "asymmetry": 0.85}, "Fe2": {"Vzz_1e21_V_per_m2": 2.73, "asymmetry": 0.4}, "Fe3": {"Vzz_1e21_V_per_m2": -1.56, "asymmetry": 0.47}, "Rh": {"Vzz_1e21_V_per_m2": -0.78, "asymmetry": 0.81}, "N1": {"Vzz_1e21_V_per_m2": 0.4, "asymmetry": 0.87, "Vzz_axis": "towards a neighbouring Mo", "isotope": "14N", "quadrupole_coupling_size_MHz": 0.199, "highest_NQR_line_MHz": 0.193}, "N2": {"Vzz_1e21_V_per_m2": 0.34, "asymmetry": 0.82, "Vzz_axis": "towards a neighbouring Mo", "isotope": "14N", "quadrupole_coupling_size_MHz": 0.166, "highest_NQR_line_MHz": 0.159}}}, "structure": {"cell": {"a": 6.734, "b": 6.724, "c": 6.723, "beta": 89.45}, "sites": [["Mo", "2a", 0.0487, 0, 0.4581], ["Mo", "2a", 0.1299, 0.6727, 0.1992], ["Mo", "2a", 0.2075, 0.4248, 0.8695], ["Mo", "2a", 0.2929, 0.3288, 0.3784], ["Mo", "2a", 0.3824, 0.0847, 0.7036], ["Mo", "2a", 0.4531, 0.7499, 0.9519], ["Fe", "2a", 0.0745, 0.8068, 0.8148], ["Fe", "2a", 0.3191, 0.6979, 0.566], ["Fe", "2a", 0.4337, 0.948, 0.3218], ["Rh", "2a", 0.1832, 0.0614, 0.0668], ["N", "2a", 0.1232, 0.2478, 0.6295], ["N", "2a", 0.374, 0.4973, 0.1221]], "relaxed_in": "r²SCAN", "starting_structure": "a calculated one from the Materials Project"}, "ground_state": {"method": "r²SCAN", "program": "dft", "energy_above_hull_meV_per_atom": 42, "magnetic_order": "ferromagnetic"}, "notes_on_the_results": {"notes": ["By Löwdin's projections, N1's p orbital along the axis of Vzz holds 1.37 electrons, and the two across it 1.38 each on average; N2's p orbital along the axis of Vzz holds 1.37 electrons, and the two across it 1.38 each on average. These counts move charge from anions to cations, so they compare only between sites with like neighbours, and to about 0.03 electron. In our tests an imbalance of under 0.2 electron followed the gradient poorly.", "At Mo1, Mo2, Mo3, Mo4, Mo5, Mo6, Fe1, Fe2, Fe3 and Rh, a coarser mesh of k-points may change the gradient by up to a quarter, or by 0.04 × 10²¹ V/m² where it is small.", "Where the asymmetry is near 1, Vzz's sign and axis say little."]}, "run_times": {"this_property": ["r²SCAN single point with electric field gradients, 2 runs (24 atoms, spin-polarised): 4.7 min (288 k-points) and 12 min (600 k-points) on 16 vCPUs.", "r²SCAN single point (24 atoms, 288 k-points, spin-polarised): 3.5 min on 16 vCPUs (AMD EPYC).", "Together these used 5.5 vCPU-hours."]}}